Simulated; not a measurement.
{"formula": "Sr2Zn3In", "space_group": "Fmmm", "property": "optical response and colour of a metal", "method": {"name": "r²SCAN", "program": "dft", "known_error": "In our tests on 21 metals, its reflectance near 633 nm missed the measured one by 4 percentage points in the median, but by 19 to 28 in copper, TiN and AuAl₂, and in an earlier test by 38 in VN."}, "notes": ["The spectrum is that of independent particles, without local fields or spin–orbit coupling. The free electrons' damping isn't calculated, but taken as 0.1 eV. The transitions between bands are smeared by 0.1 eV, and their lifetimes, which would smooth peaks and dips, are left out.", "A reflectance is a flat surface's at normal incidence, and the colour is that of its mirror reflection in daylight. They and ε are means over polarisations. The film is free-standing and has that mean ε, and the sunlight is AM1.5G. The sphere is far smaller than the wavelength, and a value for a range is a mean over photon energy. The dip is the lowest clear local minimum from 390 to 750 nm, and its place is only rough.", "The lowest plasmon is taken as the first energy at which ε₁ rises through zero with an ε₂ under 2, or under 5 if that zero is sharp. The strongest peak of energy loss can lie far higher."], "caution": "The crystal's structure or ground state is in some doubt; see the notes after the results.", "structure": {"cell": {"a": 8.552, "b": 9.265, "c": 16.095}, "sites": [["Sr", "8f", 0.25, 0.25, 0.25], ["Sr", "8g", 0.2417, 0, 0], ["Zn", "8i", 0, 0, 0.1626], ["Zn", "16m", 0, 0.2448, 0.0807], ["In", "8i", 0, 0, 0.3356]], "relaxed_in": "r²SCAN", "starting_structure": "a calculated one from the Alexandria database"}, "values": {"unscreened_plasma_energy_of_free_electrons_eV": 4.43, "least_unscreened_plasma_energy_over_polarisations_eV": 3.51, "polarisation_of_plasmon_and_onset": "along b", "lowest_plasmon_eV": 2.86, "interband_onset_eV": null, "width_of_clear_window_above_plasmon_eV": 0.0, "reflectance_percent": {"450 nm": 33, "550 nm": 62, "633 nm": 76, "650 nm": 77}, "permittivity_at_633_nm": {"ε1": -12, "ε2": 6.4}, "dip_in_reflectance": {"wavelength_nm": 430, "reflectance_percent": 23}, "interband_ε2": {"0.5 eV": 75, "0.75 eV": 32, "1 eV": 27, "1.25 eV": 25, "1.5 eV": 19, "2 eV": 5.6, "3 eV": 5.7, "5 eV": 3.7}, "plasmonic_quality_−ε1/ε2_at_633_nm": 1.9, "colour_CIELAB": {"L*": 84, "a*": -2, "b*": 28, "C*": 28}, "sunlight_absorbed_by_an_opaque_piece_percent": 31, "daylight_through_a_10_nm_film_percent": 57, "width_of_hyperbolic_range_eV": 0.0, "absorption_of_a_small_sphere_in_water_um2_per_um3": {"400 to 700 nm": 38, "700 to 1350 nm": 4.6}, "mean_interband_ε2_from_800_to_2500_nm": 31}, "ground_state": {"method": "r²SCAN", "program": "dft", "energy_above_hull_meV_per_atom": 30, "magnetic_order": "none"}, "notes_on_the_results": {"notes": ["The free electrons' plasma energy is 4.43 eV (3.5 along a, 4.8 along b and 4.8 along c). The plasmon is given for light polarised along b, where the crystal conducts best. With the transitions between bands, the lowest plasmon lies at 2.86 eV, where that polarisation's ε₁ rises through zero and ε₂, with the free electrons' part, is 3.3. With such a loss a zero counts only if its width is under a fifth of its energy, and this one's width is 0.39 eV. By axis, the lowest plasmons are: none under 8 eV (a zero at 2.32 eV is too damped) along a, 2.86 eV along b and 2.80 eV along c.", "Up to 8 eV, the mean ε₂ of the transitions between bands has a local peak of 8.6 at 3.3 eV. For light polarised along b, the ε₂ of the transitions between bands is already over 1 at 0.3 eV, the lowest energy that is looked at, so no onset is given. It is over 1 at the plasmon, so no clear window, in which it would stay under 1, opens there.", "At 633 nm, by axis, ε is −4.6 + 2.7i along a, −16 + 8.1i along b and −15 + 8.3i along c. Depending on the polarisation, it reflects 68% along a, 81% along b and 80% along c, a contrast of 12 points by the unrounded values.", "Between 0.5 and 5 eV, a small sphere of it in water absorbs with its most prominent peak at 2.61 eV, where its cross-section for each volume is 85 μm² per μm³ and ε is −3.3 + 2.3i for the polarisation that absorbs most. By 5 eV that cross-section has risen further, to 115. The sphere's plasmon needs ε₁ near −3.5 and a small ε₂.", "From 4.13 eV to 5.49 eV, ε₁ is negative for one polarisation and positive for another, and that is the widest of several such stretches. But to count as hyperbolic it has to be larger in size than ε₂ in both, and no such range is 0.05 eV wide. Within that stretch it comes nearest at 5.00 eV, where ε is 1.3 + 4.3i along a, −2.4 + 3.3i along b and −2.5 + 3.5i along c.", "The remaining notes are on the crystal's structure and ground state.", "Another structure of this formula, one from Alexandria in space group Cm, lies 14 meV per atom below the crystal."]}, "run_times": {"this_property": ["r²SCAN single point with independent-particle optics (12 atoms, 192 k-points, 48-point k-mesh for the optics, 179 bands, k·p interpolation between the k-points): 3.0 min on 4 vCPUs (Intel Xeon)."]}}